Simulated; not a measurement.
{"formula": "CaY3Au4", "space_group": "R-3m", "property": "plasma frequency and Fermi velocity", "method": {"name": "r²SCAN", "program": "The DFT code and BoltzTraP2 26.3.1", "known_error": "In our tests on 28 metals, its plasma frequencies missed the measured ones by 13% in the median and were mostly too high, most of all in the magnets Fe and FeSn, at 1.7 and 2.6 times the measured."}, "notes": ["BoltzTraP2 interpolated the bands from 2128 irreducible k-points. The sums over the Fermi surface are at 300 K, without spin–orbit coupling. The plasma frequency is Drude's, unscreened. All electrons are taken to have one mean free path λ, which isn't calculated. Correlations that make electrons heavier are left out."], "values": {"plasma_frequency_eV": 4.94, "rms_fermi_velocity_1e5_m_per_s": 6.26, "resistivity_times_mean_free_path_1e-16_ohm_m2": 13.3, "lowest_plasma_frequency_eV": 4.64, "highest_plasma_frequency_eV": 5.09, "resistivity_times_mean_free_path_along_best_axis_1e-16_ohm_m2": 12.6, "resistivity_times_mean_free_path_along_worst_axis_1e-16_ohm_m2": 14.8}, "structure": {"cell": {"a": 5.067, "c": 24.91}, "sites": [["Ca", "3a", 0, 0, 0], ["Y", "3b", 0, 0, 0.5], ["Y", "6c", 0, 0, 0.2523], ["Au", "6c", 0, 0, 0.1302], ["Au", "6c", 0, 0, 0.3785]], "relaxed_in": "r²SCAN", "starting_structure": "a calculated one from the Alexandria database"}, "ground_state": {"method": "r²SCAN", "program": "dft", "energy_above_hull_meV_per_atom": 35, "magnetic_order": "none"}, "notes_on_the_results": {"notes": ["The plasma frequency is 5.09 eV in the ab plane and 4.64 along c, with a root mean square of 4.94. On their own k-mesh, these sums have 0.55 states per eV and atom at the Fermi level.", "The resistivity times λ is 12.6 × 10⁻¹⁶ Ω m² in the ab plane and 14.8 along c, with a harmonic mean of 13.3."]}, "run_times": {"this_property": ["r²SCAN single point with band energies (8 atoms, 256 k-points, bands at 58 k-points): 19 s on 4 vCPUs (AMD EPYC).", "r²SCAN single point with band energies, 9 runs (8 atoms, 256 k-points): from 10 s (bands at 290 k-points) to 28 s (bands at 1,064 k-points) on 16 vCPUs (AMD EPYC), summing to 2.4 min.", "BoltzTraP2, band interpolation and Boltzmann transport, 5 runs (8 atoms, 5 bands): from 8 s (58 irreducible k-points) to 41 s (2,128 irreducible k-points) on 4 vCPUs (AMD EPYC), summing to 76 s.", "Together these used 45 vCPU-minutes."]}}